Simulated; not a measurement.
{"formula": "Tl2ScIO8", "space_group": "Cmmm", "property": "relaxed structure and formation energy", "method": {"name": "r²SCAN", "program": "our DFT code", "known_error": "On oxides and halides in our tests, it missed measured formation enthalpies by 0.07 eV per atom and volumes by 1% on average. Its competing phases and elements may have used any of our builds. Put on one zero, their energies agreed within 0.13 meV per atom in nine of ten, but about one magnetic run in fifty ended in another state."}, "notes": ["A learned potential took the relaxation's first steps, and DFT finished it. No distortion of lower symmetry was looked for, except any that an order of spins or orbitals brings, so the crystal may be unstable against one.", "The values with spin–orbit coupling rest on a further run, with no atom moved. All the others leave it out. In our tests on six compounds, our DFT code and VASP differed by 0.01 eV per atom on average in the coupling's effect on the formation energy.", "The hull is built from a list of measured and predicted phases of these elements, in the same method. Most of those were relaxed by a learned potential and then loosely by DFT, which in a few left the potential's cell as it was.", "In our tests the cohesive energies of 22 transition metals missed by 0.4 eV per atom on average, and a compound carries its elements' errors in proportion.", "Without spin–orbit coupling, which lowers free atoms of Tl, Pb, Bi and Po, the cohesive energy is too high.", "A label such as O1 counts that element's sites, in the structure's order.", "Our list of phases has no other structure of this formula, so none was compared."], "values": {"formation_energy_eV_per_atom": -1.182, "energy_above_hull_meV_per_atom": 65, "cohesive_energy_eV_per_atom": 3.86, "band_gap_eV": 0.76, "gap_is_direct": false, "least_direct_gap_eV": 0.96, "density_g_per_cm3": 7.33, "volume_Å3_per_atom": 13.38, "magnetic_order": "none", "formation_energy_with_spin_orbit_eV_per_atom": -1.157, "band_gap_with_spin_orbit_eV": 0.76, "least_direct_gap_with_spin_orbit_eV": 0.98, "dimensions_of_bonding": 3, "is_polar": false, "nearest_neighbours_Å": {"I–O": 1.88, "Sc–O": 2.0, "Tl–O": 2.15}, "neighbours": {"Tl": "6 O (2 at 2.15, 2 at 2.24 and 2 at 2.36 Å) [TlO₆ octahedron, angles 83 to 96°]", "Sc": "6 O (2 at 2.00 and 4 at 2.24 Å) [ScO₆ octahedron, uneven bonds, angles 68 to 112°]", "I": "6 O (4 at 1.88 and 2 at 1.91 Å) [IO₆ octahedron, angles 83 to 97°]", "O1": "1 Sc at 2.00 Å and 2 Tl at 2.15 Å", "O2": "1 I at 1.91 Å and 2 Tl at 2.24 Å", "O3": "1 I at 1.88 Å, 1 Sc at 2.24 Å and 1 Tl at 2.36 Å"}, "shortest_distances_of_other_pairs_Å": {"Tl–Tl": 3.23, "Tl–Sc": 3.78}, "lowest_mixture_of_other_formulas": [{"formula": "TlSc2IO8", "space_group": "Cmmm", "share_of_atoms": 0.452, "formation_energy_eV_per_atom": -1.883, "structure_is_from": "Alexandria"}, {"formula": "Tl6IO12", "space_group": "R-3", "share_of_atoms": 0.409, "formation_energy_eV_per_atom": -0.712, "structure_is_from": "Alexandria"}, {"formula": "Sc(IO3)3", "space_group": "R-3", "share_of_atoms": 0.105, "formation_energy_eV_per_atom": -1.002, "structure_is_from": "the Materials Project"}, {"formula": "O2", "space_group": "C2/m", "share_of_atoms": 0.035, "formation_energy_eV_per_atom": -0.028, "structure_is_from": "the Materials Project"}], "energy_above_that_mixture_meV_per_atom": 65}, "structure": {"cell": {"a": 6.833, "b": 7.187, "c": 6.542}, "sites": [["Tl", "4k", 0, 0, 0.2469], ["Sc", "2b", 0.5, 0, 0], ["I", "2c", 0.5, 0, 0.5], ["O", "4g", 0.2076, 0, 0], ["O", "4h", 0.2205, 0, 0.5], ["O", "8n", 0, 0.3267, 0.2838]], "relaxed_in": "r²SCAN", "before_relaxation": {"source": "a calculated one from the Alexandria database", "space_group": "P2/m", "cell": {"a": 5.017, "b": 6.606, "c": 5.053, "beta": 93.24}, "sites": [["Tl", "2i", 0, 0.2468, 0], ["Sc", "1g", 0.5, 0, 0.5], ["I", "1h", 0.5, 0.5, 0.5], ["O", "2m", 0.2131, 0, 0.2035], ["O", "2n", 0.2295, 0.5, 0.2095], ["O", "4o", 0.321, 0.2824, 0.6649]]}}, "notes_on_the_results": {"notes": ["The crystal's relaxation began in space group P2/m with 12 atoms in the primitive cell, and ended within 0.03 Å of the higher symmetry of space group Cmmm.", "Through its 6 O, Tl shares edges with 2 Tl, and corners with 4 Sc and 4 I. Through its 6 O, Sc shares edges with 2 I, and corners with 8 Tl. Through its 6 O, I shares edges with 2 Sc, and corners with 8 Tl.", "The formation energy is relative to hcp Tl, hcp Sc (ferromagnetic in r²SCAN, unlike the real metal; the moments lower that metal by about 40 meV per Sc atom), solid I₂ and O₂ molecules.", "No moments survive from a start with parallel spins.", "The band gap is indirect, from a point near k = (0, 0.56, 0.5) to Γ. The least direct gap lies at Γ. Here k is in the reciprocal axes of the conventional cell.", "At its size, the gap in r²SCAN is typically 20 to 40% too narrow, by our tests, and can be under half the real one."]}, "run_times": {"relaxation_and_ground_state": ["The learned potential PET-MAD, first guess at the structure, which DFT may not use (12 atoms): 10 s on 4 vCPUs (Intel Xeon).", "Our DFT code, r²SCAN single point, 3 runs (12 atoms): from 10 s (72 k-points) to 18 s (60 k-points, spin-polarised) on 4 vCPUs (Intel Xeon), summing to 42 s.", "Our DFT code, r²SCAN relaxation, 2 runs (12 atoms): 8 s (240 k-points, 2 steps) and 12 s (108 k-points, 8 steps) on 16 vCPUs (Intel Xeon).", "Our DFT code, r²SCAN single point with band energies (12 atoms, 150 k-points, bands at 257 k-points): 11 s on 16 vCPUs (Intel Xeon).", "Our DFT code, r²SCAN single point with band energies, 2 runs (12 atoms, 150 k-points): 20 s (bands at 41 k-points) and 21 s (bands at 10 k-points) on 4 vCPUs (Intel Xeon).", "Our DFT code, r²SCAN+SOC single point with band energies (12 atoms, 72 k-points, bands at 15 k-points): 19 s on 16 vCPUs (Intel Xeon).", "Together these used 20 vCPU-minutes."]}}